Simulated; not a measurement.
{"series": "Loss of PMe3 from Pd(PMe3)ₙ as a neutral molecule, in the gas", "what_changes": "the number of ligands, n", "about": "These values are gathered from the members' own records, and the series may have further members that aren't given here. A pair of members is compared in the methods that have both. The methods disagree on it if two put it in opposite orders, each by more than any stated margin, and it's otherwise too close to tell if one is within that margin. Signs are counted likewise. A percentage is null where the mean size is within the margin. Agreement between methods doesn't show that they're right.", "quantities": [{"quantity": "the reaction's enthalpy at 298 K, in kJ/mol", "methods_and_checks": ["Single points, in Gaussian bases, on PBE0-D3(BJ) structures, with shared vibrational and spin–orbit terms. CCSD(T) is in a triple-zeta basis, with MP2's correction to quadruple zeta. A member may never have been made. The check that follows covers only the members that are marked as within it. On 25 measured binding enthalpies of neutral ligands (mostly CO on transition metals, and amines and ethers on group 13), ωB97M-V is off by a mean of 13 kJ/mol (12%), and misses the marks that were set beforehand."], "members": [{"member": "Pd(PMe3)4", "ωB97M-V": 82.0, "PBE0-D3(BJ)": 91.5, "r²SCAN-D4": 86.1, "ωB97M(2)": 94.8}, {"member": "Pd(PMe3)3", "ωB97M-V": 79.2, "PBE0-D3(BJ)": 87.7, "r²SCAN-D4": 89.5, "ωB97M(2)": 87.9, "CCSD(T)": 79.7}, {"member": "Pd(PMe3)2", "ωB97M-V": 147.5, "PBE0-D3(BJ)": 160.4, "r²SCAN-D4": 167.3, "ωB97M(2)": 167.8, "CCSD(T)": 165.4}], "agreement": {"margin": 4.0, "all methods": {"on_each_member's_sign": {"agree": 3, "disagree": 0}, "on_each_pair's_order": {"agree": 2, "disagree": 0, "too_close_to_tell": 1}}, "PBE0-D3(BJ) against ωB97M-V": {"on_each_member's_sign": {"agree": 3, "disagree": 0}, "on_each_pair's_order": {"agree": 2, "disagree": 0, "too_close_to_tell": 1}, "mean_difference": 10.3, "mean_absolute_difference_as_percent_of_the_mean_size": 10.0, "mean_absolute_difference_in_changes_between_members_as_percent_of_their_mean_size": 6.4}, "r²SCAN-D4 against ωB97M-V": {"on_each_member's_sign": {"agree": 3, "disagree": 0}, "on_each_pair's_order": {"agree": 2, "disagree": 0, "too_close_to_tell": 1}, "mean_difference": 11.4, "mean_absolute_difference_as_percent_of_the_mean_size": 11.1, "mean_absolute_difference_in_changes_between_members_as_percent_of_their_mean_size": 23.0}, "ωB97M(2) against ωB97M-V": {"on_each_member's_sign": {"agree": 3, "disagree": 0}, "on_each_pair's_order": {"agree": 2, "disagree": 0, "too_close_to_tell": 1}, "mean_difference": 13.9, "mean_absolute_difference_as_percent_of_the_mean_size": 13.5, "mean_absolute_difference_in_changes_between_members_as_percent_of_their_mean_size": 17.0}, "CCSD(T) against ωB97M-V": {"on_each_member's_sign": {"agree": 2, "disagree": 0}, "on_each_pair's_order": {"agree": 1, "disagree": 0}, "mean_difference": 9.2, "mean_absolute_difference_as_percent_of_the_mean_size": 8.1, "mean_absolute_difference_in_changes_between_members_as_percent_of_their_mean_size": 25.5}}}, {"quantity": "the length of the bond that breaks, in Å", "methods_and_checks": ["Relaxed in PBE0-D3(BJ), in the DFT code. On 33 measured gas-phase bond lengths, PBE0-D3(BJ) is off by a mean of 0.009 Å (0.5%), and passes the marks that were set beforehand."], "members": [{"member": "Pd(PMe3)4", "PBE0-D3(BJ)": 2.307}, {"member": "Pd(PMe3)3", "PBE0-D3(BJ)": 2.289}, {"member": "Pd(PMe3)2", "PBE0-D3(BJ)": 2.26}]}]}